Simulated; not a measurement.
{"subject": "Diffusion of O as an interstitial along the Σ11 (113)[1-10] symmetric tilt boundary of CoSi2 (fluorite)", "series": ["Interstitials diffusing along the Σ11 (113)[1-10] symmetric tilt boundary of CoSi2 (fluorite), in which the moving element changes", "Diffusion of O as an interstitial along grain boundaries of CoSi2 (fluorite), in which the boundary changes"], "method": "Plane-wave PAW r²SCAN, at a cutoff of 540 eV, with no spin–orbit coupling, zero-point energy, tunnelling or entropy. The periodic cell has 180 sites and one defect, 8.4 Å from its images. Its size is fixed, as are the atoms at its second boundary, 12.1 Å away. The perfect crystal's cell has 96 sites, and meshes that are about as dense. A learned potential proposed the defect's forms and the hops between them, some of several atoms at once, within about 4.5 Å of the boundary. An optimiser of ours then relaxed on r²SCAN's forces the forms that might be lowest, and the forms and saddles of the lowest routes, aiming at 0.03 eV/Å, on 4 k-points and with a Gaussian smearing of 0.25 eV. Those runs had no spin. For some lesser hop it found only a path that stays under the route's top, and no saddle. Hops in which atoms pass from site to site in a ring round the cell, or that take an antisite about half its width from the rest of the defect, were left out. Each relaxed hop was traced from end to end, in steps that move no atom by more than about 1 Å, so a short one may have no points but its ends and its top. No frequencies were calculated. Each energy is a single point on 25 k-points, with a search for lower electronic states, extrapolated from a smearing of 0.15 eV. There the program solves a few k-points and interpolates to the rest, and the search's trials take a coarser mesh. The other methods are such single points on r²SCAN's deciding structures, on 25 k-points, scaled to their own volume of CoSi2: PBEsol (510 eV, lengths × 0.9993) and RPBE (510 eV, lengths × 1.0144). Lengths, charges and moments are r²SCAN's. A route is a chain of hops that carries O on without end, at least partly along the named direction, and its migration barrier is its highest point over that defect's lowest form. Each migration barrier counts from the lowest state in its own cell, so where the boundary binds the mover it can have a higher one than the crystal and still carry more.", "known_errors": "In random cases without a gap, a second search, twice as hard and on another potential, changed the easiest direction's value by 0.03 eV on average (2% of the mean value), and by over 0.1 eV in 4 of 32, and the other direction's by 0.02 eV on average (1% of the mean value), and by over 0.1 eV in 3 of 32. In tests, mostly of metals' grain boundaries, a new search in a cell of about twice the area changed the easiest direction's value by 0.15 eV on average (8% of the mean value), and by over 0.1 eV in 7 of 12, and the other direction's by 0.13 eV on average (6% of the mean value), and by over 0.1 eV in 3 of 11. One ordered boundary or interface at 0 K isn't a real one, which is more disordered and has many routes. ", "lab_check": "Too few measurements could be compared to pass or fail our migration barriers in conducting compounds. The mean error of r²SCAN was 1.56 eV for 3 loosely measured activation energies of guests in films of TiN (205% of their size, with all of ours too high). Such measurements disagree widely, and a film may have open gaps between its grains.", "clean_boundary": {"method": "r²SCAN", "crystal": "fluorite", "sigma": 11, "disorientation_deg": 50.48, "energy_J_m2": 1.024, "excess_volume_A": 0.06, "roomiest_hole_radius_A": 2.29, "roomiest_hole_radius_in_the_bulk_A": 2.3, "repeat_in_coincidence_cells": 2, "found_by": "A search of 2,272 trials on interatomic potentials, ranked by the learned PET-MAD, varied the grains' slide, the boundary's number of atoms and its repeat, at the crystal's composition. r²SCAN relaxed the lowest candidates, and this is the lowest of those that ended soundly, or the simplest that ties with it."}, "doubts": ["Some of these results are doubtful; see the notes after them."], "in_the_perfect_crystal": [{"defect": "O as an interstitial", "searched": {"PET-MAD": {"starts": 23, "forms": 3, "paths": 81}, "r²SCAN": {"forms": 1, "paths": 3, "further_tops_looked_at": 1}}, "forms": [{"form": "A", "O": {"neighbours_A": {"Si": [1.65, 1.65], "Co": [1.97, 1.98]}, "next_atom_beyond_those_A": 3.02, "Voronoi_volume_A3": 10.4, "Bader_charge_e": -1.7}, "over_the_lowest_form_eV": {"r²SCAN": 0.0}}], "main_hops": [{"hop": 1, "between_forms": ["A", "A"], "atoms_that_move_A": [["O", 1.88]], "O_at_the_top": {"neighbours_A": {"Si": [1.68, 2.01, 2.02], "Co": [1.84]}, "next_atom_beyond_those_A": 2.68, "Voronoi_volume_A3": 10.2, "Bader_charge_e": -1.59}, "top_over_its_two_ends_eV": {"r²SCAN": [1.15, 1.15]}, "top_over_the_lowest_form_eV": {"r²SCAN": 1.15}}], "lowest_route_in_any_direction": {"hops_in_a_repeat": 2, "repeat_A": 3.76, "highest_hop": 1, "migration_barrier_eV": {"r²SCAN": 1.15, "PBEsol": 0.89, "RPBE": 0.88}}}], "at_the_boundary": [{"defect": "O as an interstitial", "searched": {"PET-MAD": {"starts": 200, "forms": 132, "paths": 742}, "r²SCAN": {"forms": 37, "paths": 34, "further_tops_looked_at": 72}}, "forms": [{"form": "A", "O": {"height_A": 0.02, "neighbours_A": {"Si": [1.68, 1.68]}, "next_atom_beyond_those_A": 2.65, "Voronoi_volume_A3": 11.3}, "atoms_between_sites": ["Co", "O"], "host_atoms_well_off_their_sites": 1, "over_the_lowest_form_eV": {"r²SCAN": 0.0}}, {"form": "B", "O": {"height_A": 0.78, "neighbours_A": {"Si": [1.67, 1.74], "Co": [1.95]}, "next_atom_beyond_those_A": 2.67, "Voronoi_volume_A3": 12.6}, "over_the_lowest_form_eV": {"r²SCAN": 0.07}}, {"form": "C", "O": {"height_A": 1.27, "neighbours_A": {"Si": [1.69, 1.72], "Co": [1.92]}, "next_atom_beyond_those_A": 2.76, "Voronoi_volume_A3": 11.8}, "over_the_lowest_form_eV": {"r²SCAN": 0.08}}, {"form": "D", "O": {"height_A": 1.34, "neighbours_A": {"Si": [1.68, 1.72], "Co": [1.92]}, "next_atom_beyond_those_A": 2.63, "Voronoi_volume_A3": 11.2, "moment_muB": 0.0}, "over_the_lowest_form_eV": {"r²SCAN": 0.56}}, {"form": "E", "O": {"height_A": 1.88, "neighbours_A": {"Si": [1.64, 1.67], "Co": [1.93]}, "next_atom_beyond_those_A": 2.76, "Voronoi_volume_A3": 11.8}, "over_the_lowest_form_eV": {"r²SCAN": 0.8}}, {"form": "F", "O": {"height_A": 3.33, "neighbours_A": {"Si": [1.68, 1.7], "Co": [2.01, 2.02]}, "next_atom_beyond_those_A": 2.85, "Voronoi_volume_A3": 10.4}, "over_the_lowest_form_eV": {"r²SCAN": 1.03}}, {"form": "G", "O": {"height_A": 4.26, "neighbours_A": {"Si": [1.65, 1.65], "Co": [1.99, 2.07]}, "next_atom_beyond_those_A": 2.98, "Voronoi_volume_A3": 10.6}, "over_the_lowest_form_eV": {"r²SCAN": 1.23}}, {"form": "H", "O": {"height_A": 4.26, "neighbours_A": {"Si": [1.65, 1.65], "Co": [1.99, 2.06]}, "next_atom_beyond_those_A": 2.97, "Voronoi_volume_A3": 10.6}, "over_the_lowest_form_eV": {"r²SCAN": 1.26}}, {"form": "I", "O": {"height_A": 3.68, "neighbours_A": {"Si": [1.67, 1.67], "Co": [1.96, 2.03]}, "next_atom_beyond_those_A": 2.88, "Voronoi_volume_A3": 10.3}, "over_the_lowest_form_eV": {"r²SCAN": 1.28}}, {"form": "J", "O": {"height_A": 1.45, "neighbours_A": {"Si": [1.67, 1.7], "Co": [1.94]}, "next_atom_beyond_those_A": 2.56, "Voronoi_volume_A3": 11.1, "moment_muB": 0.0}, "atoms_between_sites": ["O", "Si"], "host_atoms_well_off_their_sites": 1, "over_the_lowest_form_eV": {"r²SCAN": 1.45}}, {"form": "K", "O": {"height_A": 2.82, "neighbours_A": {"Si": [1.67, 1.68], "Co": [1.95, 2.01]}, "next_atom_beyond_those_A": 2.93, "Voronoi_volume_A3": 10.5}, "over_the_lowest_form_eV": {"r²SCAN": 1.48}}, {"form": "L", "O": {"height_A": 2.59, "neighbours_A": {"Si": [1.73, 1.76], "Co": [1.98, 1.99]}, "next_atom_beyond_those_A": 2.65, "Voronoi_volume_A3": 10.4, "moment_muB": -0.0}, "over_the_lowest_form_eV": {"r²SCAN": 1.48}}, {"form": "M", "O": {"height_A": 1.65, "neighbours_A": {"Si": [1.68, 1.71], "Co": [1.94]}, "next_atom_beyond_those_A": 2.63, "Voronoi_volume_A3": 11.0, "moment_muB": 0.0}, "atoms_between_sites": ["O", "Si"], "host_atoms_well_off_their_sites": 1, "over_the_lowest_form_eV": {"r²SCAN": 1.53}}, {"form": "N", "O": {"height_A": 1.24, "neighbours_A": {"Si": [1.66, 1.67], "Co": [2.0]}, "next_atom_beyond_those_A": 2.62, "Voronoi_volume_A3": 11.0}, "atoms_between_sites": ["O", "Si"], "host_atoms_well_off_their_sites": 1, "over_the_lowest_form_eV": {"r²SCAN": 1.61}}], "main_hops": [{"hop": 1, "between_forms": ["M", "L"], "atoms_that_move_A": [["O", 1.17]], "O_at_the_top": {"height_A": 2.32, "neighbours_A": {"Si": [1.83, 1.96, 2.0], "Co": [1.98, 2.07]}, "next_atom_beyond_those_A": 2.83, "Voronoi_volume_A3": 10.1, "moment_muB": -0.0}, "top_over_its_two_ends_eV": {"r²SCAN": [0.1, 0.15]}, "top_over_the_lowest_form_eV": {"r²SCAN": 1.63}}, {"hop": 2, "between_forms": ["D", "N"], "atoms_that_move_A": [["Si", 1.13], ["O", 0.99]], "O_at_the_top": {"height_A": 1.21, "neighbours_A": {"Si": [1.65, 1.68], "Co": [1.98]}, "next_atom_beyond_those_A": 2.6, "Voronoi_volume_A3": 10.8}, "top_over_its_two_ends_eV": {"r²SCAN": [1.1, 0.04]}, "top_over_the_lowest_form_eV": {"r²SCAN": 1.66}}, {"hop": 3, "between_forms": ["N", "M"], "atoms_that_move_A": [["O", 0.73]], "O_at_the_top": {"height_A": 1.31, "neighbours_A": {"Si": [1.67, 1.68]}, "next_atom_beyond_those_A": 2.1, "Voronoi_volume_A3": 11.2, "moment_muB": 0.0}, "top_over_its_two_ends_eV": {"r²SCAN": [0.12, 0.2]}, "top_over_the_lowest_form_eV": {"r²SCAN": 1.73}}, {"hop": 4, "between_forms": ["J", "L"], "atoms_that_move_A": [["O", 1.36]], "O_at_the_top": {"height_A": 2.25, "neighbours_A": {"Si": [1.82, 1.97, 2.04], "Co": [1.96, 2.12]}, "next_atom_beyond_those_A": 2.82, "Voronoi_volume_A3": 10.2, "moment_muB": -0.0}, "top_over_its_two_ends_eV": {"r²SCAN": [0.31, 0.27]}, "top_over_the_lowest_form_eV": {"r²SCAN": 1.75}}, {"hop": 5, "between_forms": ["F", "G"], "atoms_that_move_A": [["O", 1.75]], "O_at_the_top": {"height_A": 3.6, "neighbours_A": {"Si": [1.68, 2.03, 2.09], "Co": [1.86]}, "next_atom_beyond_those_A": 2.65, "Voronoi_volume_A3": 10.1}, "top_over_its_two_ends_eV": {"r²SCAN": [1.34, 1.14]}, "top_over_the_lowest_form_eV": {"r²SCAN": 2.37}}, {"hop": 6, "between_forms": ["I", "K"], "atoms_that_move_A": [["O", 1.68]], "O_at_the_top": {"height_A": 3.37, "neighbours_A": {"Si": [1.67, 2.08, 2.15], "Co": [1.85]}, "next_atom_beyond_those_A": 2.53, "Voronoi_volume_A3": 10.3}, "top_over_its_two_ends_eV": {"r²SCAN": [1.17, 0.97]}, "top_over_the_lowest_form_eV": {"r²SCAN": 2.45}}, {"hop": 7, "between_forms": ["E", "K"], "atoms_that_move_A": [["O", 1.82]], "O_at_the_top": {"height_A": 2.23, "neighbours_A": {"Si": [1.68, 1.94, 2.1], "Co": [1.87]}, "next_atom_beyond_those_A": 2.54, "Voronoi_volume_A3": 10.5}, "top_over_its_two_ends_eV": {"r²SCAN": [1.68, 1.0]}, "top_over_the_lowest_form_eV": {"r²SCAN": 2.48}}, {"hop": 8, "between_forms": ["H", "I"], "atoms_that_move_A": [["O", 2.01]], "O_at_the_top": {"height_A": 3.89, "neighbours_A": {"Si": [1.68, 1.9, 2.06], "Co": [1.85]}, "next_atom_beyond_those_A": 2.63, "Voronoi_volume_A3": 10.0}, "top_over_its_two_ends_eV": {"r²SCAN": [1.23, 1.21]}, "top_over_the_lowest_form_eV": {"r²SCAN": 2.49}}], "lowest_route_along_[1-10]": {"hops_in_a_repeat": 11, "repeat_A": {"[1-10]": 7.52, "[33-2]": 0.0}, "highest_hop": 4, "migration_barrier_eV": {"r²SCAN": 1.75, "PBEsol": 1.67, "RPBE": 1.59}}, "lowest_route_along_[33-2]": {"hops_in_a_repeat": 11, "repeat_A": {"[1-10]": 1.88, "[33-2]": 6.23}, "highest_hop": 8, "migration_barrier_eV": {"r²SCAN": 2.49, "PBEsol": 2.33, "RPBE": 2.17}}}], "result": {"in the perfect crystal": {"migration_barrier_eV": {"r²SCAN": 1.15, "PBEsol": 0.89, "RPBE": 0.88}}, "along [1-10]": {"migration_barrier_eV": {"r²SCAN": 1.75, "PBEsol": 1.67, "RPBE": 1.59}}, "along [33-2]": {"migration_barrier_eV": {"r²SCAN": 2.49, "PBEsol": 2.33, "RPBE": 2.17}}, "segregation_energy_eV_negative_if_bound": {"r²SCAN": -1.24, "PBEsol": -1.35, "RPBE": -1.19}, "easiest_top_over_the_lowest_state_in_the_perfect_crystal_eV": {"r²SCAN": 0.51, "PBEsol": 0.33, "RPBE": 0.4}, "easiest_direction_less_the_perfect_crystal_eV": {"r²SCAN": 0.6, "PBEsol": 0.78, "RPBE": 0.7}, "agreement": "The methods agree on the sign. In r²SCAN, PBEsol and RPBE the migration barrier is higher along the boundary. They span 0.18 eV, or 23% of the largest.", "with_the_segregation_energy_counted": {"about": "That difference plus the segregation energy is the change in the activation energy of the flux that this defect carries, while it's dilute and in equilibrium with the perfect crystal. A strongly bound one soon fills its sites, and then gains less. Another defect may carry more.", "easiest_direction_less_the_perfect_crystal_eV": {"r²SCAN": -0.64, "PBEsol": -0.56, "RPBE": -0.49}, "agreement": "The methods agree on the sign. In r²SCAN, PBEsol and RPBE that flux has a lower activation energy along the boundary. They span 0.15 eV, or 23% of the largest."}, "log10_rates": {"about": "The common logarithm of (kT/h) exp(−E/kT), per second, with that migration barrier as E. The prefactor is assumed, and entropies and correlation are left out, so it may be off by a few powers of ten. It's for a defect that is already there.", "at_100_C": {"easiest direction": {"r²SCAN": -10.7, "PBEsol": -9.7, "RPBE": -8.6, "spread": 2.1}, "perfect crystal": {"r²SCAN": -2.6, "PBEsol": 0.9, "RPBE": 1.0, "spread": 3.6}}, "at_400_C": {"easiest direction": {"r²SCAN": 0.0, "PBEsol": 0.6, "RPBE": 1.2, "spread": 1.2}, "perfect crystal": {"r²SCAN": 4.5, "PBEsol": 6.5, "RPBE": 6.6, "spread": 2.1}}}}, "structures": {"of": "O as an interstitial, at the boundary, relaxed in r²SCAN", "cell_A": [[9.3966, 6.233, 0.0], [-5.638, 6.233, 0.0], [0.0, 0.0, 24.167]], "boundary_at_z_A": 12.08, "symbols": "Si Si Si Si Si Si Si Si Co Si Si Co Co Si Si Si Si Si Si Si Si Co Si Si Co Co Co Co Si Si Si Si Co Co Si Si Si Si Co Co Si Si Si Si Co Co Si Si Si Si Co Co Si Si Si Si Co Co Si Si Co Si Si Co Co Si Si Si Si Si Si Co Co Si Si Si Si Co Co Si Si Si Si Co Co Si Si Si Si Co Co Si Si Si Si Co Co Si Si Si Si Co Co Co Co Si Si Si Si Co Co Si Si Si Si Co Co Si Si Si Si Co Co Si Si Si Si Co Co Si Si Si Si Co Co Si Si Co Si Si Co Co Si Si Si Si Si Si Co Co Si Si Si Si Co Co Si Si Si Si Co Co Si Si Si Si Co Co Si Si Si Si Co Co Si Si Si Si Co Co O", "lowest_form_A": [[5.77, 3.02, 0.04], [1.75, 3.0, 0.04], [3.74, 4.72, 1.1], [7.53, 4.78, 1.14], [3.75, 0.21, 1.38], [7.53, 0.15, 1.49], [1.9, 6.19, 22.57], [3.75, 0.09, 22.69], [7.51, 2.23, 22.85], [7.52, 4.69, 23.04], [3.75, 4.53, 23.04], [1.81, 0.6, 24.09], [5.7, 0.65, 24.14], [7.65, 9.26, 0.04], [3.63, 9.23, 0.04], [5.62, 10.95, 1.1], [9.41, 11.02, 1.14], [5.63, 6.44, 1.38], [9.41, 6.39, 1.49], [3.78, 12.42, 22.57], [5.63, 6.33, 22.69], [9.39, 8.46, 22.85], [9.4, 10.92, 23.04], [5.63, 10.76, 23.04], [3.69, 6.83, 24.09], [7.58, 6.89, 24.14], [5.64, 4.11, 2.03], [1.87, 4.04, 2.06], [5.63, 1.8, 2.3], [1.89, 1.76, 2.3], [3.77, 3.48, 3.28], [7.5, 3.48, 3.3], [3.76, 1.19, 3.48], [7.5, 1.19, 3.49], [1.87, 5.18, 4.07], [5.65, 5.2, 4.05], [1.88, 0.64, 4.76], [5.63, 0.63, 4.76], [3.78, 4.63, 5.26], [7.51, 4.63, 5.27], [3.75, 2.32, 5.57], [7.52, 2.32, 5.56], [1.97, 4.06, 6.42], [5.64, 4.06, 6.46], [1.83, 1.77, 6.81], [5.62, 1.77, 6.76], [3.73, 5.69, 7.3], [7.52, 5.71, 7.28], [7.51, 1.16, 7.96], [3.76, 1.16, 7.97], [5.6, 5.17, 8.53], [1.81, 5.1, 8.56], [1.98, 2.86, 8.83], [5.62, 2.88, 8.76], [7.43, 4.57, 9.68], [3.77, 4.56, 9.78], [7.55, 2.28, 9.97], [3.77, 2.23, 10.02], [7.5, -0.05, 10.6], [5.67, 6.15, 10.61], [0.01, 3.44, 7.66], [1.87, 1.45, 10.9], [5.67, 1.69, 10.95], [7.6, 5.6, 12.01], [3.85, 5.79, 12.06], [3.48, 3.31, 12.07], [7.56, 3.23, 12.11], [5.64, 1.61, 13.2], [1.87, 1.41, 13.17], [5.69, 6.08, 13.5], [1.86, 6.13, 13.51], [3.73, 2.19, 14.1], [7.53, 2.22, 14.15], [3.78, 4.5, 14.32], [7.52, 4.5, 14.36], [5.62, 2.78, 15.36], [1.88, 2.79, 15.34], [5.64, 5.06, 15.54], [1.88, 5.06, 15.53], [7.52, 1.07, 16.13], [3.76, 1.08, 16.11], [7.52, 5.61, 16.81], [3.76, 5.6, 16.81], [5.64, 1.63, 17.33], [1.88, 1.63, 17.32], [5.64, 3.94, 17.63], [1.88, 3.94, 17.61], [7.52, 2.2, 18.52], [3.76, 2.19, 18.52], [7.52, 4.51, 18.81], [3.76, 4.49, 18.84], [5.64, 0.52, 19.33], [1.87, 0.52, 19.32], [1.88, 5.06, 20.03], [5.64, 5.06, 20.04], [3.76, 1.06, 20.58], [7.52, 1.07, 20.59], [7.51, 3.39, 20.76], [3.76, 3.36, 20.82], [1.95, 1.62, 21.76], [5.56, 1.65, 21.78], [1.85, 3.91, 22.08], [5.66, 3.96, 22.09], [7.53, 10.35, 2.04], [3.75, 10.27, 2.06], [7.52, 8.03, 2.29], [3.76, 8.0, 2.3], [5.64, 9.72, 3.28], [9.39, 9.73, 3.3], [5.65, 7.44, 3.46], [9.4, 7.44, 3.47], [3.75, 11.42, 4.04], [7.52, 11.42, 4.08], [3.76, 6.87, 4.71], [7.51, 6.88, 4.76], [5.61, 10.86, 5.26], [9.4, 10.81, 5.35], [5.64, 8.54, 5.56], [9.4, 8.49, 5.49], [3.75, 10.25, 6.43], [7.43, 10.29, 6.41], [3.76, 7.92, 6.72], [7.57, 8.02, 6.8], [5.65, 11.94, 7.28], [9.41, 12.05, 7.26], [9.39, 7.28, 8.0], [5.64, 7.4, 7.95], [7.6, 11.34, 8.51], [3.77, 11.32, 8.53], [3.77, 9.03, 8.67], [7.42, 9.08, 8.8], [9.37, 10.86, 9.92], [5.73, 10.8, 9.7], [9.39, 8.53, 9.96], [5.59, 8.5, 10.01], [9.36, 6.23, 10.51], [7.52, 12.38, 10.6], [3.74, 10.16, 10.78], [3.75, 7.78, 10.93], [7.51, 7.87, 10.94], [9.33, 12.05, 12.06], [5.54, 11.75, 12.0], [5.54, 9.43, 12.12], [9.74, 9.53, 12.07], [7.54, 7.78, 13.17], [3.76, 7.77, 13.24], [7.5, 12.31, 13.49], [3.75, 12.33, 13.56], [5.65, 8.4, 14.14], [9.41, 8.44, 14.1], [5.64, 10.7, 14.36], [9.38, 10.74, 14.32], [7.54, 9.02, 15.35], [3.78, 9.0, 15.39], [7.51, 11.29, 15.54], [3.77, 11.28, 15.56], [9.4, 7.31, 16.11], [5.64, 7.3, 16.14], [9.4, 11.85, 16.78], [5.64, 11.84, 16.83], [7.52, 7.87, 17.33], [3.76, 7.85, 17.35], [7.51, 10.18, 17.62], [3.77, 10.16, 17.64], [9.4, 8.44, 18.51], [5.65, 8.43, 18.52], [9.4, 10.75, 18.8], [5.64, 10.73, 18.85], [7.53, 6.75, 19.32], [3.75, 6.75, 19.34], [3.76, 11.29, 20.04], [7.53, 11.29, 20.04], [5.64, 7.3, 20.59], [9.4, 7.31, 20.59], [9.39, 9.63, 20.75], [5.64, 9.59, 20.82], [3.83, 7.86, 21.76], [7.44, 7.88, 21.78], [3.73, 10.14, 22.08], [7.54, 10.2, 22.09], [1.91, 3.92, 12.06]], "top_of_the_easiest_route_A": [[5.77, 3.02, 0.04], [1.75, 3.0, 0.04], [3.74, 4.72, 1.1], [7.53, 4.78, 1.14], [3.75, 0.21, 1.38], [7.53, 0.15, 1.49], [1.9, 6.19, 22.57], [3.75, 0.09, 22.69], [7.51, 2.23, 22.85], [7.52, 4.69, 23.04], [3.75, 4.53, 23.04], [1.81, 0.6, 24.09], [5.7, 0.65, 24.14], [7.65, 9.26, 0.04], [3.63, 9.23, 0.04], [5.62, 10.95, 1.1], [9.41, 11.02, 1.14], [5.63, 6.44, 1.38], [9.41, 6.39, 1.49], [3.78, 12.42, 22.57], [5.63, 6.33, 22.69], [9.39, 8.46, 22.85], [9.4, 10.92, 23.04], [5.63, 10.76, 23.04], [3.69, 6.83, 24.09], [7.58, 6.89, 24.14], [5.64, 4.11, 2.03], [1.87, 4.04, 2.05], [5.64, 1.8, 2.29], [1.88, 1.77, 2.29], [3.77, 3.49, 3.27], [7.51, 3.49, 3.29], [3.77, 1.21, 3.45], [7.52, 1.21, 3.48], [1.88, 5.19, 4.05], [5.64, 5.2, 4.05], [1.89, 0.65, 4.72], [5.64, 0.66, 4.74], [3.76, 4.63, 5.25], [7.52, 4.64, 5.26], [3.77, 2.32, 5.55], [7.52, 2.33, 5.55], [1.89, 4.05, 6.43], [5.64, 4.06, 6.44], [1.89, 1.75, 6.73], [5.64, 1.76, 6.77], [3.76, 5.73, 7.25], [7.53, 5.74, 7.24], [7.53, 1.19, 7.95], [3.76, 1.2, 7.96], [5.64, 5.19, 8.5], [1.89, 5.16, 8.53], [1.9, 2.86, 8.68], [5.64, 2.9, 8.74], [7.46, 4.63, 9.67], [3.84, 4.61, 9.68], [7.54, 2.34, 10.0], [3.74, 2.32, 10.03], [7.48, 0.1, 10.44], [5.68, 6.17, 10.58], [1.91, 4.11, 10.92], [1.9, 1.56, 10.97], [5.66, 1.73, 11.01], [7.61, 5.67, 11.99], [3.8, 5.64, 12.09], [3.74, 3.2, 12.14], [7.63, 3.29, 12.1], [5.69, 1.44, 13.28], [1.89, 1.45, 13.22], [5.66, 6.08, 13.48], [1.85, 5.42, 13.14], [3.78, 2.11, 14.14], [7.56, 2.37, 14.12], [3.82, 4.42, 14.39], [7.52, 4.57, 14.36], [5.63, 2.82, 15.37], [1.9, 2.71, 15.37], [5.64, 5.07, 15.55], [1.83, 4.98, 15.47], [7.5, 1.15, 16.21], [3.75, 1.03, 16.16], [7.52, 5.6, 16.82], [3.74, 5.58, 16.79], [5.65, 1.6, 17.32], [1.88, 1.62, 17.35], [5.63, 3.93, 17.64], [1.87, 3.92, 17.61], [7.52, 2.2, 18.55], [3.77, 2.18, 18.53], [7.52, 4.5, 18.82], [3.74, 4.49, 18.82], [5.64, 0.51, 19.33], [1.87, 0.5, 19.34], [1.87, 5.05, 20.04], [5.63, 5.05, 20.03], [3.76, 1.06, 20.59], [7.52, 1.07, 20.59], [7.51, 3.39, 20.77], [3.76, 3.36, 20.81], [1.95, 1.62, 21.76], [5.56, 1.65, 21.79], [1.85, 3.91, 22.08], [5.66, 3.96, 22.09], [7.52, 10.34, 2.03], [3.75, 10.28, 2.05], [7.52, 8.03, 2.29], [3.76, 8.0, 2.29], [5.65, 9.72, 3.27], [9.39, 9.72, 3.29], [5.65, 7.44, 3.45], [9.4, 7.45, 3.48], [3.76, 11.43, 4.04], [7.52, 11.43, 4.05], [3.77, 6.88, 4.72], [7.52, 6.89, 4.74], [5.64, 10.86, 5.24], [9.4, 10.87, 5.26], [5.65, 8.55, 5.55], [9.4, 8.56, 5.55], [3.76, 10.29, 6.42], [7.52, 10.3, 6.43], [3.76, 7.98, 6.72], [7.53, 8.0, 6.76], [5.63, 11.97, 7.24], [9.41, 11.97, 7.25], [9.41, 7.43, 7.95], [5.64, 7.43, 7.94], [7.52, 11.43, 8.48], [3.76, 11.42, 8.5], [3.77, 9.1, 8.67], [7.53, 9.14, 8.73], [9.34, 10.85, 9.66], [5.72, 10.84, 9.68], [9.46, 8.58, 10.0], [5.64, 8.53, 9.99], [9.39, 6.29, 10.48], [7.51, 12.41, 10.56], [3.77, 10.23, 10.75], [3.78, 7.79, 10.92], [7.54, 7.95, 10.94], [9.36, 11.87, 11.94], [5.57, 11.81, 12.05], [5.53, 9.45, 12.11], [9.45, 9.45, 12.12], [7.54, 7.75, 13.18], [3.78, 7.78, 13.19], [7.52, 12.24, 13.47], [3.77, 12.31, 13.55], [5.67, 8.39, 14.11], [9.41, 8.36, 14.14], [5.64, 10.69, 14.36], [9.3, 10.57, 14.42], [7.51, 8.96, 15.38], [3.82, 9.01, 15.38], [7.5, 11.26, 15.56], [3.77, 11.27, 15.57], [9.4, 7.28, 16.16], [5.65, 7.29, 16.14], [9.37, 11.81, 16.82], [5.64, 11.82, 16.85], [7.52, 7.84, 17.36], [3.75, 7.83, 17.32], [7.51, 10.15, 17.65], [3.76, 10.15, 17.65], [9.39, 8.42, 18.53], [5.63, 8.41, 18.53], [9.4, 10.73, 18.81], [5.63, 10.71, 18.86], [7.52, 6.74, 19.35], [3.74, 6.74, 19.33], [3.75, 11.29, 20.05], [7.52, 11.29, 20.04], [5.63, 7.29, 20.59], [9.4, 7.3, 20.6], [9.39, 9.62, 20.76], [5.64, 9.58, 20.83], [3.83, 7.86, 21.77], [7.44, 7.88, 21.78], [3.73, 10.14, 22.08], [7.54, 10.19, 22.1], [7.05, 0.48, 14.34]]}, "notes_on_the_results": {"doubts": ["For O as an interstitial, at the boundary: its lowest form also has Co of the clean cell over 0.7 Å from any site, as when the guest pushes an atom aside or takes its place. The relaxed hops of its routes don't pass that form, so its barriers assume equilibrium between the forms, and leaving it may take more."]}, "run_times": ["search for forms and paths on the learned potential PET-MAD, 4 runs (97 to 181 atoms): 44 to 13,463 s each on 16 vCPUs (AMD EPYC, Intel Xeon).", "r²SCAN relaxations of forms, paths and saddles in the DFT code, 118 runs (97 to 181 atoms): 84 to 6,295 s each on 8 vCPUs (AMD EPYC, AMD EPYC 9755, Intel Xeon).", "search for forms and paths on the learned potential PET-MAD, 38 runs (97 to 181 atoms): 4 to 5,243 s each on 8 vCPUs (AMD EPYC, Intel Xeon).", "r²SCAN relaxations of forms, paths and saddles in the DFT code, 22 runs (181 atoms): 11 to 55 s each on one H100.", "r²SCAN single point, with a search for lower electronic states, in the DFT code, 22 runs (181 atoms): 58 to 120 s each on one H100.", "PBEsol stresses of the perfect crystal, for its lattice, in the DFT code (3 atoms): 6 s on 16 vCPUs (AMD EPYC).", "PBEsol single point, with a search for lower electronic states, in the DFT code, 5 runs (181 atoms): 27 to 30 s each on one H100.", "RPBE stresses of the perfect crystal, for its lattice, in the DFT code (3 atoms): 6 s on 16 vCPUs (AMD EPYC).", "RPBE single point, with a search for lower electronic states, in the DFT code, 5 runs (181 atoms): 29 to 40 s each on one H100.", "r²SCAN single point, with a search for lower electronic states, in the DFT code (180 atoms): 52 s on one H200.", "PBEsol single point, with a search for lower electronic states, in the DFT code (180 atoms): 24 s on one H200.", "RPBE single point, with a search for lower electronic states, in the DFT code (180 atoms): 25 s on one H200.", "r²SCAN relaxations of forms, paths and saddles in the DFT code (97 atoms): 1,607 s on 32 vCPUs (Intel Xeon).", "r²SCAN single point, with a search for lower electronic states, in the DFT code, 3 runs (96 to 97 atoms): 495 to 1,584 s each on 8 vCPUs (AMD EPYC, Intel Xeon).", "PBEsol single point, with a search for lower electronic states, in the DFT code, 3 runs (96 to 97 atoms): 276 to 330 s each on 8 vCPUs (AMD EPYC, Intel Xeon).", "RPBE single point, with a search for lower electronic states, in the DFT code, 3 runs (96 to 97 atoms): 205 to 306 s each on 8 vCPUs (AMD EPYC, Intel Xeon)."]}